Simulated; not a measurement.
{"formula": "K4VP2S9", "space_group": "Pna2_1", "property": "electric field gradients and quadrupole couplings", "method": {"name": "r²SCAN+rVV10", "program": "dft", "known_error": "In our tests on 74 crystals, none a known magnet or with a U, 83 quadrupole couplings lay typically 10% from the measured ones, but small ones can be far off, and in four salts with nearly degenerate d orbitals Fe's Mössbauer splittings were mostly 1.6 to 3 times too large."}, "notes": ["The gradients are for atoms at rest. Vzz is the tensor's principal value of largest size. A coupling is the size of eQVzz/h, for the isotope's tabulated quadrupole moment Q (Stone, IAEA, INDC(NDS)-0833, 2021). A site's number counts its element's sites in the structure's order.", "The gradients are those of the magnetic state, whose order, uneven filling of the orbitals or slight distortion can give a site a gradient or an asymmetry that the structure's symmetry forbids. Where it makes a site's atoms differ, the largest is given. An NQR line leaves out the hyperfine field of that order, which would split it.", "The remaining notes are on the crystal's structure and ground state.", "Without a U, the gap in r²SCAN+rVV10 of a compound with moments on an open d shell can be several times too narrow.", "r²SCAN+rVV10 can choose the wrong magnetic order, or give one to a crystal that really has none."], "caution": "Some of these results are doubtful; see the notes after them.", "structure": {"cell": {"a": 19.195, "b": 6.734, "c": 12.745}, "sites": [["K", "4a", 0.0345, 0.2437, 0], ["K", "4a", 0.0678, 0.7502, 0.2003], ["K", "4a", 0.182, 0.7448, 0.6495], ["K", "4a", 0.2158, 0.2502, 0.8503], ["V", "4a", 0.125, 0.141, 0.425], ["P", "4a", 0.019, 0.7489, 0.825], ["P", "4a", 0.2308, 0.7481, 0.0252], ["S", "4a", 0.014, 0.2481, 0.4824], ["S", "4a", 0.0669, 0.4966, 0.7852], ["S", "4a", 0.0696, 0.996, 0.7827], ["S", "4a", 0.0814, 0.2484, 0.2614], ["S", "4a", 0.1248, 0.8272, 0.425], ["S", "4a", 0.1687, 0.2467, 0.5889], ["S", "4a", 0.1808, 0.4998, 0.0671], ["S", "4a", 0.1825, 0.9994, 0.0656], ["S", "4a", 0.2362, 0.2464, 0.3678]], "relaxed_in": "r²SCAN+rVV10", "starting_structure": "a measured one from the Crystallography Open Database"}, "values": {"sites": {"K1": {"Vzz_1e21_V_per_m2": 0.68, "asymmetry": 0.49, "isotope": "39K", "quadrupole_coupling_size_MHz": 0.995, "highest_NQR_line_MHz": 0.517}, "K2": {"Vzz_1e21_V_per_m2": -1.11, "asymmetry": 0.35, "isotope": "39K", "quadrupole_coupling_size_MHz": 1.62, "highest_NQR_line_MHz": 0.824}, "K3": {"Vzz_1e21_V_per_m2": -1.11, "asymmetry": 0.44, "isotope": "39K", "quadrupole_coupling_size_MHz": 1.61, "highest_NQR_line_MHz": 0.833}, "K4": {"Vzz_1e21_V_per_m2": 0.65, "asymmetry": 0.63, "isotope": "39K", "quadrupole_coupling_size_MHz": 0.942, "highest_NQR_line_MHz": 0.502}, "V": {"Vzz_1e21_V_per_m2": 7.92, "asymmetry": 0.04, "Vzz_axis": "along b (towards a neighbouring S)", "isotope": "51V", "quadrupole_coupling_size_MHz": 9.96, "highest_NQR_line_MHz": 2.13}, "P1": {"Vzz_1e21_V_per_m2": -2.88, "asymmetry": 0.89}, "P2": {"Vzz_1e21_V_per_m2": -2.88, "asymmetry": 0.89}, "S1": {"Vzz_1e21_V_per_m2": 15.2, "asymmetry": 0.46, "isotope": "33S", "quadrupole_coupling_size_MHz": 25.6, "highest_NQR_line_MHz": 13.2}, "S2": {"Vzz_1e21_V_per_m2": 18.4, "asymmetry": 0.16, "isotope": "33S", "quadrupole_coupling_size_MHz": 31.0, "highest_NQR_line_MHz": 15.5}, "S3": {"Vzz_1e21_V_per_m2": 18.9, "asymmetry": 0.16, "isotope": "33S", "quadrupole_coupling_size_MHz": 31.8, "highest_NQR_line_MHz": 16.0}, "S4": {"Vzz_1e21_V_per_m2": 15.1, "asymmetry": 0.52, "isotope": "33S", "quadrupole_coupling_size_MHz": 25.3, "highest_NQR_line_MHz": 13.2}, "S5": {"Vzz_1e21_V_per_m2": 0.45, "asymmetry": 0.91, "isotope": "33S", "quadrupole_coupling_size_MHz": 0.751, "highest_NQR_line_MHz": 0.424}, "S6": {"Vzz_1e21_V_per_m2": 15.1, "asymmetry": 0.52, "isotope": "33S", "quadrupole_coupling_size_MHz": 25.3, "highest_NQR_line_MHz": 13.2}, "S7": {"Vzz_1e21_V_per_m2": 18.9, "asymmetry": 0.15, "isotope": "33S", "quadrupole_coupling_size_MHz": 31.8, "highest_NQR_line_MHz": 15.9}, "S8": {"Vzz_1e21_V_per_m2": 18.4, "asymmetry": 0.16, "isotope": "33S", "quadrupole_coupling_size_MHz": 30.9, "highest_NQR_line_MHz": 15.5}, "S9": {"Vzz_1e21_V_per_m2": 15.2, "asymmetry": 0.46, "isotope": "33S", "quadrupole_coupling_size_MHz": 25.6, "highest_NQR_line_MHz": 13.2}}}, "ground_state": {"method": "r²SCAN+rVV10", "program": "dft", "energy_above_hull_meV_per_atom": 0, "magnetic_order": "ferromagnetic", "kind_of_order_is_decided_in_this_method": false}, "notes_on_the_results": {"notes": ["Among the atoms of V, Vzz lies along 2 different directions.", "By Löwdin's projections, V's d orbitals hold 3.66 electrons, and dxy + dx²−y² − (dxz + dyz)/2 − dz² is +0.37, with z along the axis of Vzz. These counts move charge from anions to cations, so they compare only between sites with like neighbours, and to about 0.03 electron. A positive imbalance makes Vzz more positive, but uneven p orbitals, which aren't counted, often outweigh it.", "Where the asymmetry is near 1, Vzz's sign and axis say little.", "The remaining notes are on the crystal's structure and ground state.", "The magnetic order is undecided, since the lowest states are too close to rank with confidence."]}, "run_times": {"this_property": ["r²SCAN+rVV10 single point with electric field gradients (64 atoms, 30 k-points, spin-polarised): 6.5 min on 16 vCPUs (AMD EPYC).", "r²SCAN+rVV10 single point (64 atoms, 30 k-points, spin-polarised): 7.9 min on 16 vCPUs (AMD EPYC).", "Together these used 3.8 vCPU-hours."]}}